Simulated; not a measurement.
{"formula": "La2MnIr4Si3", "space_group": "P-4m2", "property": "relaxed structure and formation energy", "method": {"name": "r²SCAN", "program": "dft", "known_error": "On magnetic metals in our tests, it missed measured formation enthalpies by 0.08 eV per atom and volumes by 2% on average. Its competing phases and elements may have used any of our builds. Put on one zero, their energies agreed within 0.13 meV per atom in nine of ten, but about one magnetic run in fifty ended in another state."}, "notes": ["A learned potential took the relaxation's first steps, and DFT finished it. No distortion of lower symmetry was looked for, except any that an order of spins or orbitals brings, so the crystal may be unstable against one.", "The values with spin–orbit coupling rest on a further run, with no atom moved and the spins started along c. All the others leave it out.", "The hull is built from a list of measured and predicted phases of these elements, in the same method. Most of those were relaxed by a learned potential and then loosely by DFT, which in a few left the potential's cell as it was.", "In our tests the cohesive energies of 22 transition metals missed by 0.4 eV per atom on average, and a compound carries its elements' errors in proportion.", "The states at the Fermi level are averaged over about 0.1 eV.", "A label such as Ir1 counts that element's sites, in the structure's order.", "The formation energy is relative to double hcp La, antiferromagnetic δ-Mn (lower in r²SCAN than its usual form), fcc Ir and diamond Si.", "Our list of phases has no other structure of this formula, so none was compared.", "r²SCAN can give a metal moments that are too large, or that the real one lacks, and can choose the wrong order."], "structure": {"cell": {"a": 4.177, "c": 10.203}, "sites": [["La", "2g", 0, 0.5, 0.2488], ["Mn", "1a", 0, 0, 0], ["Ir", "1c", 0.5, 0.5, 0.5], ["Ir", "1d", 0, 0, 0.5], ["Ir", "2g", 0, 0.5, 0.866], ["Si", "1b", 0.5, 0.5, 0], ["Si", "2g", 0, 0.5, 0.6242]], "relaxed_in": "r²SCAN", "before_relaxation": {"source": "a calculated one from the Alexandria database", "space_group": "P-4m2", "cell": {"a": 4.172, "c": 10.321}, "sites": [["La", "2g", 0, 0.5, 0.2475], ["Mn", "1a", 0, 0, 0], ["Ir", "1c", 0.5, 0.5, 0.5], ["Ir", "1d", 0, 0, 0.5], ["Ir", "2g", 0, 0.5, 0.8625], ["Si", "1b", 0.5, 0.5, 0], ["Si", "2g", 0, 0.5, 0.6243]]}}, "values": {"formation_energy_eV_per_atom": -1.016, "energy_above_hull_meV_per_atom": 0, "cohesive_energy_eV_per_atom": 6.37, "band_gap_eV": 0.0, "states_at_fermi_level_per_eV_per_atom": 0.53, "unenhanced_sommerfeld_coefficient_mJ_per_K2_per_mol_of_atoms": 1.25, "density_g_per_cm3": 11.06, "volume_Å3_per_atom": 17.8, "magnetic_order": "antiferromagnetic", "kind_of_order_is_decided_in_this_method": true, "net_moment_μB_per_formula_unit": 0.0, "formation_energy_with_spin_orbit_eV_per_atom": -1.006, "band_gap_with_spin_orbit_eV": 0.0, "states_at_fermi_level_with_spin_orbit_per_eV_per_atom": 0.52, "dimensions_of_bonding": 3, "is_polar": false, "nearest_neighbours_Å": {"Ir–Si": 2.44, "Mn–Ir": 2.5, "La–Ir": 3.18}, "neighbours": {"La": "8 Ir (4 at 3.18 and 4 at 3.31 Å), 6 Si (4 at 3.22 and 2 at 3.29 Å) and 2 Mn at 3.29 Å [1 more Si at 3.83 Å]", "Mn": "4 Ir at 2.50 Å, 4 Si at 2.95 Å and 4 La at 3.29 Å", "Ir1 and Ir2": "4 Si at 2.44 Å, 4 Ir at 2.95 Å and 4 La at 3.31 Å", "Ir3": "3 Si (1 at 2.47 and 2 at 2.50 Å), 2 Mn at 2.50 Å and 4 La at 3.18 Å", "Si1": "4 Ir at 2.50 Å, 4 Mn at 2.95 Å and 4 La at 3.29 Å [distorted cuboctahedron]", "Si2": "5 Ir (4 at 2.44 and 1 at 2.47 Å) and 4 La at 3.22 Å [1 more La at 3.83 Å]"}, "shortest_distances_of_other_pairs_Å": {"Si–Si": 3.89}, "lowest_mixture_of_other_formulas": [{"formula": "LaIr2Si2", "space_group": "I4/mmm", "share_of_atoms": 0.5, "formation_energy_eV_per_atom": -1.125, "structure_is_from": "the Materials Project"}, {"formula": "LaIr2Si", "space_group": "I4_1/amd", "share_of_atoms": 0.267, "formation_energy_eV_per_atom": -1.075, "structure_is_by_analogy": true}, {"formula": "Mn3Ir", "space_group": "Pm-3m", "share_of_atoms": 0.133, "formation_energy_eV_per_atom": -0.363, "structure_is_by_analogy": true}, {"formula": "LaIrSi", "space_group": "P2_13", "share_of_atoms": 0.1, "formation_energy_eV_per_atom": -1.099, "structure_is_from": "the Materials Project"}], "energy_above_that_mixture_meV_per_atom": -8}, "run_times": {"relaxation_and_ground_state": ["The learned potential PET-OMat, first guess at the structure, which DFT may not use (10 atoms): 14 s on 4 vCPUs (AMD EPYC).", "r²SCAN single point, 4 runs (10 atoms, spin-polarised): from 13 s (64 k-points) to 51 s (486 k-points) on 4 vCPUs (AMD EPYC), summing to 1.8 min.", "r²SCAN single point, 7 runs (spin-polarised): from 15 s (20 atoms, 128 k-points, light settings) to 37 s (20 atoms, 243 k-points) on 16 vCPUs (AMD EPYC), summing to 3.0 min.", "r²SCAN relaxation, 2 runs (spin-polarised, 6 steps): 22 s (10 atoms, 256 k-points) and 51 s (20 atoms, 147 k-points) on 16 vCPUs (AMD EPYC).", "r²SCAN single point with band energies (20 atoms, 243 k-points, bands at 65 k-points, spin-polarised): 76 s on 16 vCPUs (AMD EPYC).", "r²SCAN single point with density of states (20 atoms, 75 k-points, 600-point k-mesh for the density of states, spin-polarised): 32 s on 16 vCPUs (AMD EPYC).", "r²SCAN+SOC single point with density of states (20 atoms, 75 k-points, 600-point k-mesh for the density of states): 78 s on 16 vCPUs (AMD EPYC).", "Together these used 2.1 vCPU-hours."]}}